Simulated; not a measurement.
{"step": "CH3NH2* → CH3NH* + H*", "face": "Ti₅Si₃(0001)", "about": "Part of a network of reactions for the thermal atomic layer deposition of Ti5Si3 on itself. The slab was cut from the crystal at rev-vdW-DF2's lattice (a = 7.444, c = 5.105 Å), and is 7.7 Å thick, with its lowest 53% of atoms held and Si and Ti outermost. In rev-vdW-DF2 it had the lowest surface energy of 13 endings of 3 low-index faces that aren't polar, each in its smallest cell, at chemical potentials midway between those of the film's equilibria with its two neighbouring solids. It's a magnet in rev-vdW-DF2, with up to 0.3 μB on an atom, and the learned potentials that proposed its structures take no spin. In rev-vdW-DF2's tests of this slab with Cl, CO and an adatom, a finer k-mesh than the energies' moved an energy of adsorption by up to 0.005 eV (0.2%), and more held layers by 0.08 eV (3.8%), where the percentages are of those energies' mean size. The moments lie in the slab's held underside, and the calculated crystal has none. They vary by a few μB a cell with the method and the k-mesh, at little cost in energy. r²SCAN+rVV10 would make the clean slab a stronger magnet, and 10 meV an atom lower than without spin, but that state isn't used.", "method": "Plane-wave PAW DFT in our DFT code. rev-vdW-DF2 made the structures and vibrations, from starts that learned potentials proposed, and r²SCAN+rVV10, optB88-vdW and RPBE are single points on those structures. optB88-vdW is close kin to rev-vdW-DF2, so their agreement shows little, and RPBE has no dispersion, so it binds large fragments too weakly. A star marks what is adsorbed. Each fragment is alone in its cell on a clean face, where a film that grows is crowded and rough. Energies are electronic, with no zero-point energy unless they say so. The slab is Ti54Si36, with its lowest 48 atoms held, in a cell of 1.44 nm² by 25 Å, with a dipole correction. Its k-mesh is 2×2 shifted for structures and 3×3 shifted for energies, which are extrapolated from a Gaussian smearing of 0.2 eV. Each energy had a search for lower electronic states. rev-vdW-DF2's also tested for a magnet, and the other methods have spin only where it found one. Wavenumbers are with the slab held still, so by the reduced mass the stretch of a bond to one of its atoms is too low, by up to about half where that atom is much the lighter. Reactants and products are each at their lowest found, and apart, from runs that aren't among those timed here. Free molecules and solids were relaxed in rev-vdW-DF2 too, in cells and meshes of their own, and each method has one cutoff for them and the slab. Atoms count as bonded within 1.22 times the sum of their covalent radii plus 0.1 Å, and hollows of different stacking aren't told apart.", "search": "The learned potential PET-MAD began 18 scans and 40 guesses with the bonds half made, and refined the lowest, which it also tried at 24 other places. Another learned potential climbed from 32 copies of the lowest tops. DFT tried 4 of the lowest paths, and a lower one may exist. Moves between sites and conformers are taken to be faster than the step. One calculator jumped between all these structures, which is the likely cause of any warning on its trajectory's energy.", "known_errors": ["Against 15 barriers of small molecules on Ru, Rh, Ir and NiAl, derived from measurements (three are those of functionals that match molecular beams, one of them RPBE), the mean absolute error was 0.41 eV (46% of the mean size) in rev-vdW-DF2, 0.50 (55%) in r²SCAN+rVV10, 0.35 (39%) in optB88-vdW and 0.16 (18%) in RPBE. On average rev-vdW-DF2 put the 7 from the gas 0.56 eV (77%) too low, the 5 splittings on the surface 0.29 eV (31%) too low and the 3 recombinations 0.28 eV (22%) too high. In rev-vdW-DF2, 29 differences between them of over 0.2 eV (0.87 on average) were 58% off, and 86% had the right sign. So rev-vdW-DF2 missed our pass mark (0.2 eV and 25%, with differences under 50% off and 85% right in sign). RPBE met it. Trends between faces are barely tested. No measured case had a halogen, a precursor or a large ligand, or was on Mo or a silicide.", "A random 162 steps were searched again on PET-MAD alone, about three times as hard and from another seed. In rev-vdW-DF2 its top was over 0.1 eV lower (about 14% of a typical barrier) in 24, and that much higher in 11. Only 10 of the lower ones were converged saddles that lead to the products, and those were at most 0.5 eV lower.", "As a test of the program alone, VASP made r²SCAN+rVV10 single points on the same structures for 1099 steps of smaller fragments without spin. Its barriers differed from our DFT code's by a mean 0.004 eV (0.6% of their mean size), and by at most 0.03."], "outcome": "The top is a saddle that was converged on DFT's forces, with a negative curvature along its mode. DFT relaxations from its two sides gave the structures before and after it. Those could stop at 0.05 eV/Å, so either may be a shelf and no true minimum.", "top_above_the_reactants_eV": {"rev-vdW-DF2": 0.68, "r²SCAN+rVV10": 0.73, "optB88-vdW": 0.75, "RPBE": 1.03, "range": "0.35 eV, 44% of their mean size (0.07 eV without RPBE)"}, "top_above_the_free_molecule_eV": {"rev-vdW-DF2": -0.74, "r²SCAN+rVV10": -0.8, "optB88-vdW": -0.69, "RPBE": 0.18, "range": "0.98 eV, 163% of their mean size (0.11 eV without RPBE)", "signs": "differ, but only by RPBE's"}, "reaction_energy_eV": {"rev-vdW-DF2": -1.76, "r²SCAN+rVV10": -1.84, "optB88-vdW": -1.71, "RPBE": -1.27, "range": "0.57 eV, 35% of their mean size (0.13 eV without RPBE)", "signs": "agree"}, "rates": {"about": "By transition-state theory, at kT/h over the highest in free energy of the top and the two sides, with no tunnelling, diffusion or count of equivalent paths. Where two fragments meet, a constant is per site, and is to be multiplied by both coverages. The adsorbate's atoms vibrate harmonically on a rigid slab, with imaginary modes and those under 50 cm⁻¹ raised to that, which understates the entropy of what is loosely bound.", "°C": [200, 300, 400], "forward": {"rev-vdW-DF2_zero_point_change_to_the_top_eV": -0.21, "rev-vdW-DF2_prefactor_over_the_top_at_300_°C_per_s": "2.3e+12", "log10_rate_constant_per_s": {"rev-vdW-DF2": [7.3, 8.2, 8.9], "r²SCAN+rVV10": [6.8, 7.8, 8.5], "optB88-vdW": [6.5, 7.6, 8.4], "RPBE": [3.6, 5.2, 6.3], "range": [3.7, 3.0, 2.6], "range_without_RPBE": [0.8, 0.6, 0.5]}}, "backward": {"rev-vdW-DF2_zero_point_change_to_the_top_eV": -0.02, "rev-vdW-DF2_prefactor_over_the_top_at_300_°C_per_s": "2.2e+13", "log10_rate_constant_per_s": {"rev-vdW-DF2": [-12.5, -8.0, -4.7], "r²SCAN+rVV10": [-13.9, -9.1, -5.7], "optB88-vdW": [-12.8, -8.2, -4.9], "RPBE": [-11.0, -6.7, -3.6], "range": [2.9, 2.4, 2.1], "range_without_RPBE": [1.4, 1.1, 1.0]}}, "from_the_gas": {"about": "Of an ideal gas that is trapped at every collision, and then either leaves or takes this step, on 15 sites a nm².", "collisions_per_site_and_s_at_10_Pa": [14000.0, 13000.0, 12000.0], "log10_chance_per_collision": {"rev-vdW-DF2": [0.0, 0.0, 0.0], "r²SCAN+rVV10": [0.0, 0.0, 0.0], "optB88-vdW": [0.0, 0.0, 0.0], "RPBE": [-4.8, -4.5, -4.3], "range": [4.8, 4.5, 4.3], "range_without_RPBE": [0.0, 0.0, 0.0]}}}, "in_rev-vdW-DF2": {"apart": {"CH3NH2*": "N to 1 Ti", "CH3NH*": "C to 1 Ti; H to 1 Ti; N to 3 Ti", "H*": "H to 3 Ti"}, "along_the_path": {"before": {"eV_against_the_top_on_the_structures_mesh": -0.69, "parting_N5–H7_Å": 1.03, "bonded": "N to 1 Ti"}, "top": {"eV_against_the_top_on_the_structures_mesh": 0.0, "parting_N5–H7_Å": 1.27, "bonded": "N to 3 Ti; H to 2 Ti"}, "after": {"eV_against_the_top_on_the_structures_mesh": -1.05, "parting_N5–H7_Å": 2.26, "bonded": "C to 1 Ti; H to 1 Ti; N to 3 Ti; H to 1 Si and 2 Ti"}}, "at_the_top": {"bonds_to_the_slab_Å": {"N5–Ti(s)": [2.27, 2.48, 2.6], "H7–Ti(s)": [2.03, 2.12]}, "own_bonds_Å": {"C1–H2": 1.1, "C1–H3": 1.1, "C1–H4": 1.11, "C1–N5": 1.49, "N5–H6": 1.03, "N5–H7": 1.27}, "bader_charge_e": -0.4, "bader_charges_e": {"C1": 0.28, "H2": 0.03, "H3": 0.04, "H4": -0.01, "N5": -1.17, "H6": 0.36, "H7": 0.06}, "work_function_eV": {"clean": 4.54, "with_it": 4.01}, "d_band_centre_of_the_bonded_atoms_when_clean_eV": 0.95, "moment_of_the_cell_μB": {"clean": 2.07, "with_it": 1.48}, "largest_move_of_a_slab_atom_Å": 0.19, "wavenumbers_cm-1": "914i 112 121 135 217 264 348 628 929 990 1047 1163 1270 1390 1408 1454 1464 2846 2964 3033 3223", "structure_Å": "C1 0.00 0.00 2.52; H2 0.83 -0.07 3.24; H3 -0.92 0.30 3.03; H4 -0.19 -1.02 2.11; N5 0.31 0.96 1.43; H6 0.57 1.87 1.85; H7 1.42 0.47 1.06; Ti(s) 0.40 -0.89 -0.21; Ti(s) -1.11 1.79 -0.14; Ti(s) 2.08 1.89 -0.23"}}, "notes": ["No barrier was sought between the gas and its adsorbed state."], "doubts": ["Some of these results are doubtful; see the notes after them."], "notes_on_the_results": {"doubts": ["CH3NH2* has no spin in r²SCAN+rVV10, which would make the slab a stronger magnet. Its energy includes rev-vdW-DF2's change with spin less the clean slab's, of -0.01 eV.", "CH3NH2* had the program's warning on its electronic state: unconfirmed state.", "CH3NH* has no spin in r²SCAN+rVV10, which would make the slab a stronger magnet. Its energy includes rev-vdW-DF2's change with spin less the clean slab's, of -0.04 eV.", "CH3NH* had the program's warning on its electronic state: unconfirmed state.", "H* has no spin in r²SCAN+rVV10, which would make the slab a stronger magnet. Its energy includes rev-vdW-DF2's change with spin less the clean slab's, of -0.03 eV.", "H* had the program's warning on its electronic state: changed order, unconfirmed state.", "The top has no spin in r²SCAN+rVV10, which would make the slab a stronger magnet. Its energy includes rev-vdW-DF2's change with spin less the clean slab's, of -0.03 eV.", "The top had the program's warning on its electronic state: unconfirmed state."]}, "run_times": ["a search for a fragment's poses with the learned potential PET-MAD (97 atoms): 211 s on 16 vCPUs (Intel Xeon).", "a search for a step's saddles with the learned potential PET-MAD (97 atoms): 731 s on 16 vCPUs (AMD EPYC).", "rev-vdW-DF2 search for a saddle and its ends in our DFT code, with the learned potential PET-MAD choosing the steps, 2 runs (97 atoms): 1,709 to 3,404 s each on 16 vCPUs (AMD EPYC).", "rev-vdW-DF2 relaxation of a slab in our DFT code (90 atoms): 360 s on 16 vCPUs (AMD EPYC).", "rev-vdW-DF2 single point on a slab in our DFT code, with a search for lower electronic states, 5 runs (90 to 97 atoms): 38 to 9,352 s each on 16 vCPUs (AMD EPYC, Intel Xeon).", "r²SCAN+rVV10 single point on a slab in our DFT code, with a search for lower electronic states, 2 runs (90 to 97 atoms): 207 to 334 s each on 16 vCPUs (AMD EPYC, Intel Xeon).", "optB88-vdW single point on a slab in our DFT code, with a search for lower electronic states, 2 runs (90 to 97 atoms): 889 to 1,754 s each on 16 vCPUs (AMD EPYC, Intel Xeon).", "RPBE single point on a slab in our DFT code, with a search for lower electronic states, 2 runs (90 to 97 atoms): 1,135 to 1,175 s each on 16 vCPUs (AMD EPYC).", "searches for saddles and their ends with a learned potential, and not DFT (97 atoms): 24 s on one shared H100.", "rev-vdW-DF2 force constants of an adsorbate by finite differences in our DFT code, 2 runs (97 atoms): 771 to 2,081 s each on 16 vCPUs (AMD EPYC, Intel Xeon)."]}